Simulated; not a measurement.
{"formula": "NaEuO2", "space_group": "C2/c", "property": "Bader charges", "method": {"name": "r²SCAN, with Bader's analysis of the density", "program": "our DFT code", "known_error": "In our tests on over 100 crystals, our DFT code's and VASP's mean charges of an element differed by 0.01 e in the median, and by about 0.3 e at most, in perchlorates, where our DFT code's match a calculation with all the electrons."}, "notes": ["A Bader charge is not an oxidation state: in a salt it's usually smaller, and in an alloy it also counts how the atoms share the space.", "Our own script averages the atoms' charges, and gives any maximum of the density on a bond between two like atoms of a non-metal or metalloid to those atoms.", "Electrons between the atoms, as in an electride, count as an atom's unless the density has a maximum there.", "The remaining notes are on the crystal's structure and ground state.", "r²SCAN can make the volume of a compound of divalent Eu 5% too small. It also binds trivalent Eu too weakly, by about 0.6 eV for each Eu atom beyond its usual error, in our test against measurement.", "r²SCAN can choose the wrong magnetic order in a metal."], "caution": "The crystal's structure or ground state is in some doubt; see the notes after the results.", "structure": {"cell": {"a": 6.694, "b": 13.545, "c": 6.068, "beta": 123.01}, "sites": [["Na", "4e", 0, 0.0566, 0.25], ["Na", "4e", 0, 0.8185, 0.25], ["Eu", "4e", 0, 0.3071, 0.25], ["Eu", "4e", 0, 0.5671, 0.25], ["O", "8f", 0.2091, 0.4368, 0.2086], ["O", "8f", 0.231, 0.3123, 0.7104]], "relaxed_in": "r²SCAN", "starting_structure": "a guess, made by putting other elements into another crystal's structure, and relaxing or resizing it with learned potentials"}, "values": {"mean_charges_e": {"Na": 0.86, "Eu": 1.97, "O": -1.42}, "mean_basin_volumes_Å3": {"Na": 8.6, "Eu": 15.4, "O": 16.8}}, "ground_state": {"method": "r²SCAN", "program": "our DFT code", "energy_above_hull_meV_per_atom": 0, "magnetic_order": "ferromagnetic"}, "notes_on_the_results": {"notes": ["The remaining notes are on the crystal's structure and ground state.", "Its Eu has a moment of about 6 μB, which marks it as trivalent, or nearly so. The real trivalent ion has no moment in its ground state, since its orbital moment, which is left out here, cancels its spin. r²SCAN also puts its one empty majority-spin 4f level at or just above the Fermi level, which closes any real gap or makes it far too narrow.", "r²SCAN puts europium's filled 4f states too high, which often closes a gap, and then makes its magnetic order unreliable. In that functional the crystal's electrons nearly fill whole bands, so the real one may well be a semiconductor."]}, "run_times": {"this_property": ["Our DFT code, r²SCAN single point with Bader charges (16 atoms, 384 k-points, spin-polarised): 95 s on 16 vCPUs (AMD EPYC)."]}}